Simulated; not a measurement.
{"material": "SrZrO₃/PbZr₀.₇₅Ti₀.₂₅O₃ on PbZr₀.₇₅Ti₀.₂₅O₃(001)", "family": "junctions of perovskite oxides", "design": {"substrate": "PbZr0.75Ti0.25O3", "face": "001", "first": "SrZrO3", "second": "PbZr0.75Ti0.25O3"}, "junction": "SrZrO₃/PbZr₀.₇₅Ti₀.₂₅O₃ on PbZr₀.₇₅Ti₀.₂₅O₃(001)", "structure": "perovskite", "substrate": "PbZr₀.₇₅Ti₀.₂₅O₃", "face": "(001)", "method": {"program": "dft", "version": "0.2.0 for most permittivities and relaxations of superlattices", "settings": "PAW at 520 eV. Each layer is relaxed in r²SCAN as a strained bulk crystal. Its band edges are those of a dielectric-dependent hybrid, which is PBE0 with its share of exact exchange set once to the inverse of the layer's electronic permittivity in r²SCAN. r²SCAN adds the shifts from a finer k-mesh and from spin–orbit coupling. The potentials at the atoms of an r²SCAN superlattice line up the two layers, whose middles are held while the interfaces relax, and the barriers are the mean of its two interfaces'."}, "check_against_measurements": {"summary": "The barrier for holes was compared with five measured junctions (Schafranek et al., 2011; Treske et al., 2015; Baniecki et al., 2017; Kim et al., 2019; Hoffmann et al., 2026), which are too few for a verdict. Two of the five are photoemission values that their authors think 0.3 and 0.4 eV too small, and two more junctions were left out since laboratories disagree. Its mean error was 0.58 eV in a value, more than the measured values' mean size of 0.34 eV, and 0.43 eV in a change between two junctions, which beats predicting no change (0.73 eV) only through one of the five. Two barriers calculated as 1.1 eV were measured as 0.16 and 0.30 eV, and one calculated as −0.54 eV as 0.15 eV. HSE06, which hadn't been chosen beforehand, did better on the same five, with 0.37 eV in a value and 0.16 eV in a change. The barrier for electrons did worse than predicting no change, with a mean error of 1.2 eV on six junctions, whose values were derived from valence offsets and gaps, or from tunnelling fits that their authors call underestimates (Kim et al., 2017 and 2019; Cho et al., 2021). Alloys and the gaps are unchecked.", "properties": {"barrier for holes": {"bar": "missed, with too few cases, an error in a change of 0.43 eV, against a bar of 0.35 and 0.73 for predicting no change, and an error in a value of 0.58 eV, against a bar of 0.17", "least_change_taken_as_resolved": "0.75 eV"}}, "failed": {"barrier for electrons": "an error in a change of 0.83 eV, against a bar of 0.13 and 0.27 for predicting no change"}}, "warnings": "An alloy is one small ordered cell, the interfaces are undoped, and the atoms don't vibrate. Whether a layer could be grown, or would relax its strain, separate or take another structure, is untested. Each bulk layer keeps a centre of inversion, so a ferroelectric is calculated unpolarised. The superlattice's free planes can polarise. In five junctions with a titanate, barring their moves in the plane changed the r²SCAN line-up by up to 0.05 eV. Relaxed in the DFT code's r²SCAN, eleven alloys' lattice constants lay from 0.1% below to 0.8% above the interpolated ones, so an alloy's strains can be out by that much. Two B cations in equal amounts are in rock-salt order, whose gap may be far from a random alloy's. The layers share an AO plane at one interface and a BO₂ plane at the other, and the barriers are the mean of the two. Those planes leave no charge even where the cations' valences differ, so any electron gas is left out.", "definitions": "The barrier for electrons is the second layer's conduction edge less the first's, and that for holes is the first's valence edge less the second's. Of the four methods, the last is the result, and the only one that the check against measurements speaks of. The substrate only sets the lattice in the plane. Strain is positive under tension, against a lattice that in an alloy is interpolated linearly between calculated ones.", "barriers_from_the_first_layer_into_the_second_eV": {"r²SCAN": {"electrons": -1.21, "holes": -0.654}, "HSE06": {"electrons": -1.084, "holes": -0.948}, "dielectric-dependent hybrid": {"electrons": -1.362, "holes": -1.297}, "that hybrid with spin–orbit coupling": {"electrons": -1.393, "holes": -1.288}}, "calculated_alignment": "straddling (type I)", "layers": [{"material": "SrZrO₃", "is_an_ordered_model_of_an_alloy": false, "strains_along_the_cell_vectors_in_the_plane_percent": [-0.64, -0.64], "principal_strains_in_the_plane_percent": [-0.64, -0.64], "strain_along_the_growth_percent": 0.35, "mean_bonds_A": {"Zr–O": 2.096}, "mean_B_O_B_angles_degrees": {"in the plane": 155.3, "across the plane": 156.5}, "electronic_permittivity_r2scan": 4.25, "share_of_exact_exchange": 0.235, "orbitals_of_the_edges_r2scan": {"valence": {"O 2p": 0.978, "Sr 5s": 0.009}, "conduction": {"O 2p": 0.025, "Zr 4d": 0.974}}, "gap_eV": {"r²SCAN": 4.283, "HSE06": 5.301, "dielectric-dependent hybrid": 5.922, "that hybrid with spin–orbit coupling": 5.916}, "structure_before_relaxing_A": {"symbols": ["O", "O", "O", "O", "O", "O", "O", "O", "O", "O", "O", "O", "Zr", "Zr", "Zr", "Zr", "Sr", "Sr", "Sr", "Sr"], "cell": [[5.775, 0.0, 0.0], [0.0, 5.775, 0.0], [0.0, 0.0, 8.251559]], "positions": [[1.299375, 1.588125, -0.206274], [4.186875, 1.299375, 0.206274], [1.588125, 4.475625, -0.206274], [4.475625, 4.186875, 0.206274], [0.288771, 0.0, 2.06289], [2.598729, 2.8875, 2.06289], [1.299375, 1.588125, 4.332053], [4.186875, 1.299375, 3.919505], [1.588125, 4.475625, 4.332053], [4.475625, 4.186875, 3.919505], [-0.288771, 0.0, 6.188669], [3.176271, 2.8875, 6.188669], [0.0, 0.0, 0.0], [2.8875, 2.8875, 0.0], [0.0, 0.0, 4.125779], [2.8875, 2.8875, 4.125779], [2.8875, 0.0, 2.06289], [0.0, 2.8875, 2.06289], [2.8875, 0.0, 6.188669], [0.0, 2.8875, 6.188669]]}, "structure_after_relaxing_A": {"symbols": ["O", "O", "O", "O", "O", "O", "O", "O", "O", "O", "O", "O", "Zr", "Zr", "Zr", "Zr", "Sr", "Sr", "Sr", "Sr"], "cell": [[5.775, 0.0, 0.0], [0.0, 5.775, 0.0], [0.0, 0.0, 8.248831]], "positions": [[1.220602, 1.667641, 7.933082], [4.108102, 1.219859, 0.315749], [1.666898, 4.555141, 7.933082], [4.554398, 4.107359, 0.315749], [0.417338, 0.1018, 2.062208], [2.470162, 2.9893, 2.062208], [1.220602, 1.667641, 4.440164], [4.108102, 1.219859, 3.808667], [1.666898, 4.555141, 4.440164], [4.554398, 4.107359, 3.808667], [5.357662, -0.1018, 6.186623], [3.304838, 2.7857, 6.186623], [0.0, 0.0, -0.0], [2.8875, 2.8875, -0.0], [0.0, -0.0, 4.124416], [2.8875, 2.8875, 4.124416], [2.920265, -0.170084, 2.062208], [-0.032765, 2.717416, 2.062208], [2.854735, 0.170084, 6.186623], [0.032765, 3.057584, 6.186623]]}}, {"material": "PbZr₀.₇₅Ti₀.₂₅O₃", "is_an_ordered_model_of_an_alloy": true, "strains_along_the_cell_vectors_in_the_plane_percent": [0.0, 0.0], "principal_strains_in_the_plane_percent": [0.0, 0.0], "strain_along_the_growth_percent": 0.23, "mean_bonds_A": {"Zr–O": 2.101, "Ti–O": 1.994}, "mean_B_O_B_angles_degrees": {"in the plane": 160.5, "across the plane": 161.9}, "electronic_permittivity_r2scan": 6.32, "share_of_exact_exchange": 0.158, "orbitals_of_the_edges_r2scan": {"valence": {"O 2p": 0.767, "Pb 6s": 0.226}, "conduction": {"O 2p": 0.013, "Zr 4d": 0.233, "Ti 3d": 0.727, "Pb 6p": 0.024}}, "gap_eV": {"r²SCAN": 2.419, "HSE06": 3.269, "dielectric-dependent hybrid": 3.263, "that hybrid with spin–orbit coupling": 3.235}, "structure_before_relaxing_A": {"symbols": ["O", "O", "O", "O", "O", "O", "O", "O", "O", "O", "O", "O", "Zr", "Zr", "Zr", "Ti", "Pb", "Pb", "Pb", "Pb"], "cell": [[5.775, 0.0, 0.0], [0.0, 5.775, 0.0], [0.0, 0.0, 8.168]], "positions": [[1.299375, 1.588125, -0.204177], [4.186875, 1.299375, 0.204177], [1.588125, 4.475625, -0.204177], [4.475625, 4.186875, 0.204177], [0.288782, 0.0, 2.042], [2.598718, 2.8875, 2.042], [1.299375, 1.588125, 4.288177], [4.186875, 1.299375, 3.879823], [1.588125, 4.475625, 4.288177], [4.475625, 4.186875, 3.879823], [-0.288782, 0.0, 6.126], [3.176282, 2.8875, 6.126], [0.0, 0.0, 0.0], [2.8875, 2.8875, 0.0], [0.0, 0.0, 4.084], [2.8875, 2.8875, 4.084], [2.8875, 0.0, 2.042], [0.0, 2.8875, 2.042], [2.8875, 0.0, 6.126], [0.0, 2.8875, 6.126]]}, "structure_after_relaxing_A": {"symbols": ["O", "O", "O", "O", "O", "O", "O", "O", "O", "O", "O", "O", "Zr", "Zr", "Zr", "Ti", "Pb", "Pb", "Pb", "Pb"], "cell": [[5.775, 0.0, 0.0], [0.0, 5.775, 0.0], [0.006526, -0.019123, 8.187009]], "positions": [[1.166386, 1.711078, 7.952534], [4.046068, 1.162891, 0.232959], [1.735459, 4.592986, 7.95405], [4.61514, 4.044799, 0.234475], [0.345241, 0.01532, 2.052531], [2.582128, 2.911952, 2.118204], [1.443813, 1.527055, 4.320635], [4.238984, 1.432073, 3.866061], [1.542543, 4.323803, 4.320948], [4.337713, 4.228822, 3.866375], [5.436286, -0.034443, 6.134478], [3.199398, 2.843924, 6.068805], [-0.0, 0.0, -0.0], [2.8875, 2.8875, -0.0], [0.003263, -0.009562, 4.093505], [2.890763, 2.877938, 4.093505], [2.890772, -0.054831, 2.111279], [-0.008391, 2.853151, 2.113804], [2.890754, 0.035708, 6.07573], [0.014917, 2.902726, 6.073205]]}}], "superlattice": {"thicknesses_A": {"PbZr₀.₇₅Ti₀.₂₅O₃": 22.5, "SrZrO₃": 26.8}, "atoms_held": [1, 3, 6, 8, 11, 14, 17, 20, 23, 26, 29, 31, 34, 36, 39, 42, 45, 48, 51, 53, 56, 59, 63, 66, 70, 73, 76, 79, 82, 85, 89, 92, 95, 98, 102, 105, 108, 111, 115, 118], "structure_before_relaxing_A": {"symbols": ["O", "O", "O", "O", "O", "O", "O", "O", "O", "O", "O", "O", "O", "O", "O", "O", "O", "O", "O", "O", "O", "O", "O", "O", "O", "O", "O", "O", "O", "O", "O", "O", "O", "Zr", "Zr", "Zr", "Zr", "Zr", "Zr", "Zr", "Zr", "Ti", "Ti", "Ti", "Pb", "Pb", "Pb", "Pb", "Pb", "Pb", "Pb", "Pb", "Pb", "Pb", "Pb", "O", "O", "O", "O", "O", "O", "O", "O", "O", "O", "O", "O", "O", "O", "O", "O", "O", "O", "O", "O", "O", "O", "O", "O", "O", "O", "O", "O", "O", "O", "O", "O", "O", "O", "O", "O", "O", "O", "O", "Zr", "Zr", "Zr", "Zr", "Zr", "Zr", "Zr", "Zr", "Zr", "Zr", "Zr", "Zr", "Zr", "Sr", "Sr", "Sr", "Sr", "Sr", "Sr", "Sr", "Sr", "Sr", "Sr", "Sr", "Sr", "Sr"], "cell": [[5.775, 0.0, 0.0], [0.0, 5.775, 0.0], [0.017946, -0.052588, 49.322976]], "positions": [[1.177806, 1.677613, 49.0885], [1.166386, 1.711078, 7.952534], [1.172912, 1.691955, 16.139543], [4.052594, 1.143768, 8.419968], [4.05912, 1.124645, 16.606977], [1.746879, 4.559521, 49.090016], [1.735459, 4.592986, 7.95405], [1.741985, 4.573863, 16.141059], [4.621666, 4.025676, 8.421484], [4.628192, 4.006553, 16.608493], [0.345241, 0.01532, 2.052531], [0.351767, -0.003803, 10.23954], [0.358293, 5.752074, 18.426549], [2.582128, 2.911952, 2.118204], [2.588654, 2.892829, 10.305213], [2.59518, 2.873706, 18.492222], [1.443813, 1.527055, 4.320635], [1.450339, 1.507932, 12.507644], [1.456865, 1.488809, 20.694653], [4.238984, 1.432073, 3.866061], [4.24551, 1.41295, 12.05307], [4.252036, 1.393827, 20.240079], [1.542543, 4.323803, 4.320948], [1.549069, 4.30468, 12.507957], [1.555595, 4.285557, 20.694966], [4.337713, 4.228822, 3.866375], [4.344239, 4.209699, 12.053384], [4.350765, 4.190576, 20.240393], [5.436286, 5.740557, 6.134478], [5.442812, 5.721434, 14.321487], [3.199398, 2.843924, 6.068805], [3.205924, 2.824801, 14.255814], [3.21245, 2.805678, 22.442823], [-0.0, 0.0, -0.0], [0.006526, 5.755877, 8.187009], [0.013052, 5.736754, 16.374018], [2.894026, 2.868377, 8.187009], [2.900552, 2.849254, 16.374018], [0.003263, 5.765438, 4.093505], [0.009789, 5.746315, 12.280514], [0.016315, 5.727192, 20.467523], [2.890763, 2.877938, 4.093505], [2.897289, 2.858815, 12.280514], [2.903815, 2.839692, 20.467523], [2.890772, 5.720169, 2.111279], [2.897298, 5.701046, 10.298288], [2.903824, 5.681923, 18.485297], [5.766609, 2.853151, 2.113804], [5.773135, 2.834028, 10.300813], [5.779661, 2.814905, 18.487822], [2.890754, 0.035708, 6.07573], [2.89728, 0.016585, 14.262739], [0.014917, 2.902726, 6.073205], [0.021443, 2.883603, 14.260214], [0.027969, 2.86448, 22.447223], [1.238549, 1.615053, 24.260733], [1.238549, 1.615053, 32.509564], [1.238549, 1.615053, 40.758395], [4.126048, 1.167271, 24.892231], [4.126048, 1.167271, 33.141062], [4.126048, 1.167271, 41.389893], [4.108102, 1.219859, 0.315749], [1.684844, 4.502553, 24.260733], [1.684845, 4.502553, 32.509564], [1.684845, 4.502553, 40.758395], [4.572344, 4.054771, 24.892231], [4.572344, 4.054771, 33.141062], [4.572344, 4.054771, 41.389893], [4.554398, 4.107359, 0.315749], [0.435285, 0.049212, 26.63869], [0.435285, 0.049212, 34.887521], [0.435285, 0.049212, 43.136352], [2.488108, 2.936712, 26.63869], [2.488108, 2.936712, 34.887521], [2.488108, 2.936712, 43.136352], [1.238549, 1.615053, 29.016646], [1.238549, 1.615053, 37.265477], [1.238549, 1.615053, 45.514308], [4.126048, 1.167271, 28.385149], [4.126048, 1.167271, 36.63398], [4.126048, 1.167271, 44.882811], [1.684844, 4.502553, 29.016646], [1.684844, 4.502553, 37.265477], [1.684844, 4.502553, 45.514308], [4.572344, 4.054771, 28.385149], [4.572344, 4.054771, 36.63398], [4.572344, 4.054771, 44.882811], [5.375609, 5.620612, 22.514274], [5.375609, 5.620612, 30.763105], [5.375609, 5.620612, 39.011936], [5.375609, 5.620612, 47.260767], [3.322784, 2.733112, 30.763105], [3.322784, 2.733112, 39.011936], [3.322785, 2.733112, 47.260767], [0.017947, 5.722412, 24.576482], [0.017947, 5.722412, 32.825313], [0.017947, 5.722412, 41.074144], [2.905447, 2.834912, 24.576482], [2.905446, 2.834912, 32.825313], [2.905446, 2.834912, 41.074144], [2.8875, 2.8875, -0.0], [0.017947, 5.722412, 28.700898], [0.017947, 5.722412, 36.949729], [0.017947, 5.722412, 45.19856], [2.905446, 2.834912, 28.700898], [2.905446, 2.834912, 36.949729], [2.905446, 2.834912, 45.19856], [2.938212, 5.552328, 26.63869], [2.938211, 5.552328, 34.887521], [2.938212, 5.552328, 43.136352], [5.760182, 2.664828, 26.63869], [5.760182, 2.664828, 34.887521], [5.760182, 2.664828, 43.136352], [2.872681, 0.117496, 22.514274], [2.872681, 0.117496, 30.763105], [2.872681, 0.117496, 39.011936], [2.872681, 0.117496, 47.260767], [0.050712, 3.004996, 30.763105], [0.050712, 3.004996, 39.011936], [0.050712, 3.004996, 47.260767]]}, "structure_after_relaxing_A": {"symbols": ["O", "O", "O", "O", "O", "O", "O", "O", "O", "O", "O", "O", "O", "O", "O", "O", "O", "O", "O", "O", "O", "O", "O", "O", "O", "O", "O", "O", "O", "O", "O", "O", "O", "Zr", "Zr", "Zr", "Zr", "Zr", "Zr", "Zr", "Zr", "Ti", "Ti", "Ti", "Pb", "Pb", "Pb", "Pb", "Pb", "Pb", "Pb", "Pb", "Pb", "Pb", "Pb", "O", "O", "O", "O", "O", "O", "O", "O", "O", "O", "O", "O", "O", "O", "O", "O", "O", "O", "O", "O", "O", "O", "O", "O", "O", "O", "O", "O", "O", "O", "O", "O", "O", "O", "O", "O", "O", "O", "O", "Zr", "Zr", "Zr", "Zr", "Zr", "Zr", "Zr", "Zr", "Zr", "Zr", "Zr", "Zr", "Zr", "Sr", "Sr", "Sr", "Sr", "Sr", "Sr", "Sr", "Sr", "Sr", "Sr", "Sr", "Sr", "Sr"], "cell": [[5.775, 0.0, 0.0], [0.0, 5.775, 0.0], [0.017946, -0.052588, 49.322976]], "positions": [[1.278937, 1.554227, 48.989982], [1.166386, 1.711078, 7.952534], [1.138411, 1.709483, 16.176653], [4.052594, 1.143768, 8.419968], [4.012902, 1.092331, 16.540427], [1.641728, 4.438903, 48.944614], [1.735459, 4.592986, 7.95405], [1.716726, 4.559695, 16.163176], [4.621666, 4.025676, 8.421484], [4.635233, 3.98772, 16.581198], [0.247831, -0.211229, 2.043091], [0.351767, -0.003803, 10.23954], [0.238435, 5.917002, 18.443669], [2.66766, 2.747996, 2.126697], [2.588654, 2.892829, 10.305213], [2.576432, 2.673861, 18.489486], [1.491062, 1.446446, 4.289569], [1.450339, 1.507932, 12.507644], [1.408105, 1.430866, 20.763672], [4.238783, 1.342537, 3.904938], [4.24551, 1.41295, 12.05307], [4.184639, 1.35582, 20.308067], [1.538203, 4.246253, 4.305094], [1.549069, 4.30468, 12.507957], [1.500816, 4.239263, 20.6854], [4.370245, 4.139469, 3.904135], [4.344239, 4.209699, 12.053384], [4.251899, 4.215337, 20.337786], [5.451887, 5.603942, 6.125358], [5.442812, 5.721434, 14.321487], [3.209201, 2.75029, 6.074836], [3.205924, 2.824801, 14.255814], [3.130259, 2.769577, 22.443617], [-0.005948, 0.034597, -0.049345], [0.006526, 5.755877, 8.187009], [0.004038, 5.714058, 16.373465], [2.894026, 2.868377, 8.187009], [2.922411, 2.874762, 16.366549], [0.030236, 5.840813, 4.08456], [0.009789, 5.746315, 12.280514], [0.026266, 5.641249, 20.502054], [2.880571, 2.9747, 4.098008], [2.897289, 2.858815, 12.280514], [2.974449, 2.85238, 20.533662], [2.930878, 6.06969, 2.138932], [2.897298, 5.701046, 10.298288], [2.94691, 5.929261, 18.5034], [5.697745, 3.106621, 2.10219], [5.773135, 2.834028, 10.300813], [5.942562, 2.677441, 18.464243], [2.918498, 0.205038, 6.078834], [2.89728, 0.016585, 14.262739], [-0.029418, 3.044126, 6.092078], [0.021443, 2.883603, 14.260214], [0.159208, 2.659702, 22.440009], [1.237592, 1.625847, 24.316384], [1.238549, 1.615053, 32.509564], [1.238554, 1.613732, 40.75391], [4.148082, 1.186859, 24.871028], [4.126048, 1.167271, 33.141062], [4.125696, 1.166934, 41.386802], [4.058026, 1.150284, 0.196098], [1.74857, 4.55416, 24.311513], [1.684845, 4.502553, 32.509564], [1.683313, 4.501113, 40.753567], [4.55037, 4.081675, 24.929728], [4.572344, 4.054771, 33.141062], [4.570913, 4.054849, 41.387263], [4.613875, 4.017754, 0.173613], [0.434553, 0.053049, 26.639428], [0.435285, 0.049212, 34.887521], [0.436372, 0.047804, 43.127588], [2.494727, 2.918047, 26.627437], [2.488108, 2.936712, 34.887521], [2.485145, 2.935609, 43.130961], [1.24096, 1.609238, 29.014177], [1.238549, 1.615053, 37.265477], [1.236189, 1.612884, 45.500536], [4.128661, 1.160538, 28.385506], [4.126048, 1.167271, 36.63398], [4.126117, 1.168478, 44.873543], [1.687882, 4.496615, 29.010994], [1.684844, 4.502553, 37.265477], [1.683895, 4.502817, 45.499511], [4.577748, 4.045822, 28.380759], [4.572344, 4.054771, 36.63398], [4.569948, 4.053178, 44.876528], [5.428591, 5.821056, 22.528863], [5.376928, 5.617239, 30.7621], [5.375609, 5.620612, 39.011936], [5.375586, 5.620149, 47.240958], [3.322103, 2.731192, 30.760114], [3.322784, 2.733112, 39.011936], [3.304927, 2.724765, 47.25656], [0.038267, 5.661092, 24.592225], [0.017947, 5.722412, 32.825313], [0.01704, 5.72197, 41.069254], [2.923176, 2.820071, 24.575155], [2.905446, 2.834912, 32.825313], [2.904352, 2.834434, 41.072202], [2.880971, 2.937219, -0.016305], [0.018854, 5.714216, 28.702804], [0.017947, 5.722412, 36.949729], [0.018735, 5.721066, 45.181379], [2.908777, 2.829721, 28.695523], [2.905446, 2.834912, 36.949729], [2.901134, 2.834868, 45.192065], [2.944993, 5.550509, 26.620081], [2.938211, 5.552328, 34.887521], [2.937263, 5.551362, 43.132241], [5.765326, 2.63658, 26.631537], [5.760182, 2.664828, 34.887521], [5.758078, 2.663898, 43.132596], [2.911502, 0.005063, 22.4272], [2.872452, 0.115494, 30.759367], [2.872681, 0.117496, 39.011936], [2.87036, 0.129661, 47.255052], [0.051957, 2.999954, 30.759791], [0.050712, 3.004996, 39.011936], [0.044791, 3.007027, 47.257288]]}}, "run_times": ["r²SCAN relaxation of a strained layer in the DFT code, 4 runs (20 atoms): 32 to 47 s each on 16 vCPUs (AMD EPYC).", "r²SCAN bands and permittivity of a strained layer in the DFT code, 2 runs (20 atoms): 80 to 95 s each on 16 vCPUs (AMD EPYC, Intel Xeon).", "r²SCAN, HSE06, dielectric-dependent hybrid and spin–orbit levels of a strained layer in the DFT code, 2 runs (20 atoms): 107 to 391 s each on 16 vCPUs (AMD EPYC).", "r²SCAN relaxation of the superlattice (120 atoms): 447 s on 16 vCPUs (Intel Xeon)."]}